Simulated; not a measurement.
{"formula": "Y2Au3Al5", "space_group": "Ibam", "property": "Mössbauer parameters", "of": {"nucleus": "197Au"}, "method": {"name": "r²SCAN", "program": "dft", "known_error": "Those of linear gold(I) were 11 to 38% too small, and those of square-planar gold(III) up to 1.9 mm/s off, most of all where the measured one is near zero."}, "notes": ["Spin–orbit coupling is left out, which can move the gradients at and beside Au. In our tests it moved some heavy elements' by next to nothing, and Bi's in Bi₂Se₃ by over half.", "The line was fitted to shifts from −1.47 to +2.45 mm/s, so one outside that range may be further off."], "structure": {"cell": {"a": 10.82, "b": 11.814, "c": 6.058}, "sites": [["Y", "8j", 0.2401, 0.3699, 0], ["Au", "4a", 0, 0, 0.25], ["Au", "8j", 0.1296, 0.6292, 0], ["Al", "4b", 0.5, 0, 0.25], ["Al", "8g", 0, 0.2428, 0.25], ["Al", "8j", 0.1447, 0.1131, 0]], "relaxed_in": "r²SCAN", "starting_structure": "a calculated one from the Open Quantum Materials Database"}, "values": {"sites": {"Au1": {"isomer_shift_mm_per_s": null, "quadrupole_splitting_mm_per_s": -1.19, "Vzz_1e21_V_per_m2": -10.8, "asymmetry": 0.51, "Vzz_axis": "along a"}, "Au2": {"isomer_shift_mm_per_s": null, "quadrupole_splitting_mm_per_s": 0.67, "Vzz_1e21_V_per_m2": 6.28, "asymmetry": 0.1, "Vzz_axis": "at 20° to its shortest bond (to Al)"}}}, "ground_state": {"method": "r²SCAN", "program": "dft", "energy_above_hull_meV_per_atom": 7, "magnetic_order": "none"}, "notes_on_the_results": {"notes": ["The parameters are for atoms at rest. Velocities are for the γ ray of 77.3 keV. The splitting has the sign of eQVzz, for the ground level's tabulated quadrupole moment Q of +547 mb (Stone, IAEA, INDC(NDS)-0833, 2021). A site's number counts its element's sites in the structure's order.", "At Au1 the isomer shift comes out as +3.55 mm/s.", "At Au2 the isomer shift comes out as +5.35 mm/s.", "By Löwdin's projections in the DFT code, Au1's d orbitals hold 9.56 electrons, and dxy + dx²−y² − (dxz + dyz)/2 − dz² is +0.02, with z along the axis of Vzz; Au2's d orbitals hold 9.52 electrons, and dxy + dx²−y² − (dxz + dyz)/2 − dz² is +0.01, with z along the axis of Vzz. These counts move charge from anions to cations, so they compare only between sites with like neighbours, and to about 0.03 electron. A positive imbalance makes Vzz more positive, but uneven p orbitals, which aren't counted, often outweigh it.", "The isomer shift is against a source in Pt, from the density at the nucleus by a straight line that is fitted to the measured shifts of 12 sites. It misses those by nearly a fifth of their range, so the shift isn't given as a value."]}, "run_times": {"this_property": ["r²SCAN single point with electric field gradients (20 atoms, 540 k-points): 3.3 min on 4 vCPUs (Intel Xeon).", "r²SCAN single point with electric field gradients on a coarser k-mesh as a check (20 atoms, 256 k-points): 39 s on 4 vCPUs (Intel Xeon).", "r²SCAN single point (20 atoms, 256 k-points): 19 s on 16 vCPUs (AMD EPYC).", "Together these used 21 vCPU-minutes."]}}